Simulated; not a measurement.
{"formula": "AgGa8Al6", "space_group": "P-3", "property": "optical response and colour of a metal", "method": {"name": "r²SCAN", "program": "dft", "known_error": "In our tests on 21 metals, its reflectance near 633 nm missed the measured one by 4 percentage points in the median, but by 19 to 28 in copper, TiN and AuAl₂, and in an earlier test by 38 in VN."}, "notes": ["The spectrum is that of independent particles, without local fields or spin–orbit coupling. The free electrons' damping isn't calculated, but taken as 0.1 eV. The transitions between bands are smeared by 0.1 eV, and their lifetimes, which would smooth peaks and dips, are left out.", "A reflectance is a flat surface's at normal incidence, and the colour is that of its mirror reflection in daylight. They and ε are means over polarisations. The film is free-standing and has that mean ε, and the sunlight is AM1.5G. The sphere is far smaller than the wavelength, and a value for a range is a mean over photon energy.", "The lowest plasmon is taken as the first energy at which ε₁ rises through zero with an ε₂ under 2, or under 5 if that zero is sharp. The strongest peak of energy loss can lie far higher. Over 8 eV ε₁ often grazes zero, so the plasmon can be many eV wide, and another zero could have counted. Its energy hasn't been tested against measurement."], "structure": {"cell": {"a": 7.071, "c": 6.268}, "sites": [["Ag", "1a", 0, 0, 0], ["Ga", "2d", "1/3", "2/3", 0.1098], ["Ga", "6g", 0.0247, 0.3441, 0.394], ["Al", "6g", 0.0527, 0.3708, 0.8321]], "relaxed_in": "r²SCAN", "starting_structure": "a calculated one from the Alexandria database"}, "values": {"unscreened_plasma_energy_of_free_electrons_eV": 6.76, "least_unscreened_plasma_energy_over_polarisations_eV": 5.99, "polarisation_of_plasmon_and_onset": "along c", "lowest_plasmon_eV": 13.85, "interband_onset_eV": null, "reflectance_percent": {"450 nm": 81, "550 nm": 81, "633 nm": 81, "650 nm": 81}, "permittivity_at_633_nm": {"ε1": -33, "ε2": 29}, "interband_ε2": {"0.5 eV": 263, "0.75 eV": 118, "1 eV": 81, "1.25 eV": 50, "1.5 eV": 36, "2 eV": 27, "3 eV": 12, "5 eV": 2.6}, "plasmonic_quality_−ε1/ε2_at_633_nm": 1.1, "colour_CIELAB": {"L*": 92, "a*": 0, "b*": 0, "C*": 0}, "sunlight_absorbed_by_an_opaque_piece_percent": 16, "daylight_through_a_10_nm_film_percent": 11, "width_of_hyperbolic_range_eV": 0.0, "absorption_of_a_small_sphere_in_water_um2_per_um3": {"400 to 700 nm": 5.6, "700 to 1350 nm": 1.5}, "mean_interband_ε2_from_800_to_2500_nm": 93}, "ground_state": {"method": "r²SCAN", "program": "dft", "energy_above_hull_meV_per_atom": 122, "magnetic_order": "none"}, "notes_on_the_results": {"notes": ["The free electrons' plasma energy is 6.76 eV (6.0 across c and 8.1 along c). The plasmon is given for light polarised along c, where the crystal conducts best. With the transitions between bands, the lowest plasmon lies at 13.85 eV, where that polarisation's ε₁ rises through zero and ε₂, with the free electrons' part, is 0.16.", "For light polarised along c, the ε₂ of the transitions between bands is already over 1 at 0.3 eV, the lowest energy that is looked at, so no onset is given. A clear window, in which it stays under 1 just above the plasmon, is looked for only where the plasmon lies under 5 eV.", "At 633 nm, by axis, ε is −26 + 34i across c and −45 + 18i along c. Depending on the polarisation, it reflects 77% across c and 90% along c, a contrast of 13 points.", "The absorption of a small sphere of it in water has no strong, clear peak between 0.5 and 5 eV, but rises to 51 μm² per μm³ by 5 eV. The sphere's plasmon needs ε₁ near −3.5 and a small ε₂."]}, "run_times": {"this_property": ["r²SCAN single point with independent-particle optics (15 atoms, 252 k-points, 153 bands, k·p interpolation between the k-points): 1.9 min on 16 vCPUs (Intel Xeon)."]}}